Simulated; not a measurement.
{"formula": "TiTaMoRu", "space_group": "P4mm", "property": "electric field gradients and quadrupole couplings", "method": {"name": "r²SCAN", "program": "dft", "known_error": "In our tests on 74 crystals, 83 quadrupole couplings of various elements lay typically 10% from the measured ones, and within 25% four times in five, though small ones can be far off."}, "notes": ["The gradients are for atoms at rest. Vzz is the tensor's principal value of largest size. A coupling is the size of eQVzz/h, for the isotope's tabulated quadrupole moment Q (Stone, IAEA, INDC(NDS)-0833, 2021).", "Spin–orbit coupling is left out, which can move the gradients at and beside Ta. In our tests it moved some heavy elements' by next to nothing, and Bi's in Bi₂Se₃ by over half."], "caution": "Some of these results are doubtful; see the notes after them.", "structure": {"cell": {"a": 3.144, "c": 6.329}, "sites": [["Ti", "1a", 0, 0, 0], ["Ta", "1a", 0, 0, 0.4979], ["Mo", "1b", 0.5, 0.5, 0.7534], ["Ru", "1b", 0.5, 0.5, 0.2484]], "relaxed_in": "r²SCAN", "starting_structure": "a calculated one from the Alexandria database"}, "values": {"sites": {"Ti": {"Vzz_1e21_V_per_m2": 0.04}, "Ta": {"Vzz_1e21_V_per_m2": 0.64, "asymmetry": 0.0, "isotope": "181Ta", "quadrupole_coupling_size_MHz": 49.1, "highest_NQR_line_MHz": 10.5}, "Mo": {"Vzz_1e21_V_per_m2": 5.75, "asymmetry": 0.0, "isotope": "95Mo", "quadrupole_coupling_size_MHz": 3.06, "highest_NQR_line_MHz": 0.918}, "Ru": {"Vzz_1e21_V_per_m2": -5.6, "asymmetry": 0.0, "isotope": "101Ru", "quadrupole_coupling_size_MHz": 62.3, "highest_NQR_line_MHz": 18.7}}}, "ground_state": {"method": "r²SCAN", "program": "dft", "energy_above_hull_meV_per_atom": 91, "magnetic_order": "none"}, "notes_on_the_results": {"notes": ["At Ti, a coarser mesh of k-points changes the gradient by 32%.", "At Ta, Mo and Ru, a coarser mesh of k-points may change the gradient by up to a quarter, or by 0.04 × 10²¹ V/m² where it is small.", "At Ti the asymmetry comes out as 0.00, with Vzz along c, and 49Ti's coupling and highest NQR line as 0.236 and 0.05 MHz. Only Vzz is given as a value, and it shows only that the gradient is near zero, since in a metal so small a one may be mostly the k-mesh's noise."]}, "run_times": {"this_property": ["r²SCAN single point with electric field gradients (4 atoms, 15,552 k-points): 48 s on 16 vCPUs (Intel Xeon).", "r²SCAN single point with electric field gradients (4 atoms, 5,832 k-points): 35 s on 4 vCPUs (Intel Xeon).", "Together these used 15 vCPU-minutes."]}}